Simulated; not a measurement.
{"formula": "PtAu2Sn4", "space_group": "C2/m", "property": "electric field gradients and quadrupole couplings", "method": {"name": "r²SCAN", "program": "dft", "known_error": "These runs use's own PAW data, which differ from the ground state's."}, "notes": ["The gradients are for atoms at rest. Vzz is the tensor's principal value of largest size. A coupling is the size of eQVzz/h, for the isotope's tabulated quadrupole moment Q (Stone, IAEA, INDC(NDS)-0833, 2021). A site's number counts its element's sites in the structure's order.", "Spin–orbit coupling is left out, which can move the gradients at and beside Pt, Au and Sn. In our tests it moved some heavy elements' by next to nothing, and Bi's in Bi₂Se₃ by over half.", "We haven't compared a gradient at Pt with measurement, so the known error doesn't cover it."], "caution": "Some of these results are doubtful; see the notes after them.", "values": {"sites": {"Pt": {"Vzz_1e21_V_per_m2": -5.69, "asymmetry": 0.21}, "Au": {"Vzz_1e21_V_per_m2": -10.1, "asymmetry": 0.18, "Vzz_axis": "along its bonds to Pt and Sn", "isotope": "197Au", "quadrupole_coupling_size_MHz": 133, "highest_NQR_line_MHz": 66.9}, "Sn1": {"Vzz_1e21_V_per_m2": 6.31, "asymmetry": 0.29}, "Sn2": {"Vzz_1e21_V_per_m2": 11.8, "asymmetry": 0.0}}}, "structure": {"cell": {"a": 7.721, "b": 4.461, "c": 9.676, "beta": 104.28}, "sites": [["Pt", "2a", 0, 0, 0], ["Au", "4i", 0.1071, 0, 0.2952], ["Sn", "4i", 0.1955, 0, 0.6017], ["Sn", "4i", 0.3724, 0, 0.1186]], "relaxed_in": "r²SCAN", "starting_structure": "a calculated one from the Alexandria database"}, "ground_state": {"method": "r²SCAN", "program": "dft", "energy_above_hull_meV_per_atom": 58, "magnetic_order": "none"}, "notes_on_the_results": {"notes": ["By Löwdin's projections in the DFT code, Au's d orbitals hold 9.59 electrons, and dxy + dx²−y² − (dxz + dyz)/2 − dz² is +0.02, with z along the axis of Vzz. These counts move charge from anions to cations, so they compare only between sites with like neighbours, and to about 0.03 electron. A positive imbalance makes Vzz more positive, but uneven p orbitals, which aren't counted, often outweigh it.", "The gradient at Pt is what is left of large parts that cancel.", "The gradient at Au is less sure than the known error says. Those of linear gold(I) were 11 to 38% too small, and those of square-planar gold(III) up to 1.9 mm/s off, most of all where the measured one is near zero.", "At Pt, Sn1 and Sn2, a coarser mesh of k-points may change the gradient by up to a quarter, or by 0.04 × 10²¹ V/m² where it is small.", "The remaining notes are on the crystal's structure and ground state.", "Another structure of this formula, one from Alexandria in space group C2/m too but with its atoms arranged differently, lies 51 meV per atom below the crystal."]}, "run_times": {"this_property": ["r²SCAN single point with electric field gradients (7 atoms, 2,592 k-points): 92 s on 16 vCPUs (Intel Xeon).", "r²SCAN single point with electric field gradients on a coarser k-mesh as a check (7 atoms, 1,176 k-points): 2.5 min on 4 vCPUs (Intel Xeon).", "r²SCAN single point (7 atoms, 605 k-points): 6 s on 16 vCPUs (AMD EPYC).", "Together these used 36 vCPU-minutes."]}}